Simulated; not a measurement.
{"formula": "Li7Ge2", "space_group": "Cmmm", "property": "plasma frequency and Fermi velocity", "method": {"name": "r²SCAN", "program": "The DFT code and BoltzTraP2 26.3.1", "known_error": "In our tests on 28 metals, its plasma frequencies missed the measured ones by 13% in the median and were mostly too high, most of all in the magnets Fe and FeSn, at 1.7 and 2.6 times the measured."}, "notes": ["BoltzTraP2 interpolated the bands from 139 irreducible k-points. The sums over the Fermi surface are at 300 K, without spin–orbit coupling. The plasma frequency is Drude's, unscreened. All electrons are taken to have one mean free path λ, which isn't calculated. Correlations that make electrons heavier are left out.", "The remaining notes are on the crystal's structure and ground state.", "A real form can lie above another if it is made at high pressure or temperature. DFT can also misrank two forms, as r²SCAN puts rutile above anatase, and hcp Co above bcc."], "caution": "The crystal's structure or ground state is in some doubt; see the notes after the results.", "structure": {"cell": {"a": 9.16, "b": 13.179, "c": 4.477}, "sites": [["Li", "2a", 0, 0, 0], ["Li", "2c", 0.5, 0, 0.5], ["Li", "4g", 0.3399, 0, 0], ["Li", "4j", 0, 0.1722, 0.5], ["Li", "8p", 0.1831, 0.161, 0], ["Li", "8q", 0.1574, 0.3423, 0.5], ["Ge", "4h", 0.154, 0, 0.5], ["Ge", "4i", 0, 0.3204, 0]], "relaxed_in": "r²SCAN", "starting_structure": "a calculated one from the Materials Project"}, "values": {"plasma_frequency_eV": 2.47, "rms_fermi_velocity_1e5_m_per_s": 5.71, "resistivity_times_mean_free_path_1e-16_ohm_m2": 49.5, "lowest_plasma_frequency_eV": 1.18, "highest_plasma_frequency_eV": 3.57, "resistivity_times_mean_free_path_along_best_axis_1e-16_ohm_m2": 26.0, "resistivity_times_mean_free_path_along_worst_axis_1e-16_ohm_m2": 158}, "ground_state": {"method": "r²SCAN", "program": "dft", "energy_above_hull_meV_per_atom": 19, "magnetic_order": "none"}, "notes_on_the_results": {"notes": ["The plasma frequency is 3.57 eV along c, 2.05 along a and 1.18 along b, with a root mean square of 2.47. On their own k-mesh, these sums have 0.11 states per eV and atom at the Fermi level.", "The resistivity times λ is 26.0 × 10⁻¹⁶ Ω m² along c, 63.3 along a and 158 along b, with a harmonic mean of 49.5.", "The remaining notes are on the crystal's structure and ground state.", "Another structure of this formula, one built by analogy with a form of Li₇Pb₂, in space group P-3m1, lies 9 meV per atom below the crystal."]}, "run_times": {"this_property": ["r²SCAN single point with band energies, 3 runs (18 atoms, 168 k-points): from 8 s (bands at 58 k-points) to 14 s (bands at 320 k-points) on 16 vCPUs (AMD EPYC), summing to 34 s.", "BoltzTraP2, band interpolation and Boltzmann transport, 2 runs (18 atoms, 5 bands): 3 s (58 irreducible k-points) and 3 s (139 irreducible k-points) on 4 vCPUs (AMD EPYC).", "Together these used 9.5 vCPU-minutes."]}}